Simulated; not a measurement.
{"formula": "SnSe", "space_group": "Pnma", "property": "point defect", "of": {"defect": "Se on Sn's site"}, "method": {"name": "r²SCAN+rVV10 supercell at one k-point, searched from several starting structures in PBEsol, corrected for its size, and set against HSE06's band edges", "program": "VASP 6.6.1, with our DFT code for the band edges and the permittivity, and pydefect 0.10.1 for the correction"}, "notes": ["Charges from +2 to 0 were calculated, in a supercell of 48 atoms whose images lie 10.0 Å apart. There, at one mean-value k-point, away from Γ, VASP relaxed eleven defect structures with PBEsol, and then, with r²SCAN+rVV10, the best at each charge that the defect held. A relaxation stops, often at its first step in the second functional, once it is predicted to gain under 4 meV more in the first or 8 meV in the second, and that gain is counted. One that runs out of steps may have up to 50 meV left. The size correction (after Kumagai and Oba) uses a static permittivity of 26 to 37 by axis.", "Only the nearest neighbours are listed, so longer bonds may be left out."], "caution": "Some of these results are doubtful; see the notes after them.", "structure": {"cell": {"a": 11.528, "b": 4.121, "c": 4.577}, "sites": [["Sn", "4c", 0.1179, 0.25, 0.1162], ["Se", "4c", 0.3536, 0.25, 0.0145]], "relaxed_in": "r²SCAN+rVV10", "starting_structure": "a calculated one from the Open Quantum Materials Database"}, "values": {"host_band_gap_eV": 1.04, "stable_charges": [0], "further_charges_may_be_stable": true, "transition_levels": [], "formation_energy_with_fermi_level_at_valence_band_top_eV": {"0": 1.66}, "formation_energy_with_fermi_level_in_mid_gap_eV": 1.66, "growth_for_these_energies": {"favours_the_defect": "most", "chemical_potentials_from_elements_at_0_K_eV": {"Se": -0.37, "Sn": -0.58}, "in_equilibrium_with": ["solid SnSe₂ from the Materials Project"]}, "opposite_growth": {"chemical_potentials_from_elements_at_0_K_eV": {"Se": -0.96, "Sn": 0.0}, "in_equilibrium_with": ["elemental Sn"], "adds_to_formation_energy_eV": 1.17}}, "ground_state": {"method": "r²SCAN+rVV10", "program": "our DFT code", "energy_above_hull_meV_per_atom": 0, "magnetic_order": "none"}, "notes_on_the_results": {"notes": ["Aligned by the mean electrostatic potential, HSE06's valence-band top lies 0.12 eV below r²SCAN+rVV10's, and its conduction-band bottom 0.06 eV above r²SCAN+rVV10's, whose gap is 0.87 eV with the supercell's settings. These values leave out spin–orbit coupling, which narrows the ground state's gap by 0.03 eV. Unless it is said below, a deep level stays put while those edges move, so its depth changes by that edge's shift.", "The defect is neutral at every Fermi level, with no level in the gap.", "At a charge of 0, it has 2 Se at 2.37 to 2.40 Å, where Sn had 3 Se at 2.77 Å (of which 1 Se is now 3.35 Å away), and lies 0.6 Å off the site.", "No run was made at a negative charge, since the search stops where PBEsol shows no level of the defect's own for more electrons, so such a state isn't ruled out.", "The remaining notes are on the crystal's structure and ground state.", "The crystal's relaxation began in space group Pmc2_1 with 8 atoms in the primitive cell, and ended within 0.03 Å of the higher symmetry of space group Pnma.", "At its size, the gap in r²SCAN+rVV10 is typically 20 to 40% too narrow, by our tests, and can be under half the real one."], "on_the_method": {"known_error": "This sort of defect wasn't checked systematically, but donors' levels deeper than 0.1 eV were 0.4 eV from measured ones on average, and anion vacancies' 0.6 eV; formation energies were 0.5 eV off for Schottky and Frenkel pairs, nearly all in halides, and a like calculation of neutral oxygen vacancies was 0.8 eV off."}}, "run_times": {"this_property": ["Our DFT code, r²SCAN single point, 2 runs (8 atoms): 8 s (48 k-points) and 13 s (192 k-points) on 4 vCPUs (AMD EPYC).", "Our DFT code, r²SCAN single point with band energies, 3 runs (8 atoms, 48 k-points): from 11 s (bands at 27 k-points) to 17 s (bands at 50 k-points) on 4 vCPUs (AMD EPYC), summing to 45 s.", "Our DFT code, HSE06 single point with band energies (8 atoms, 72 k-points, bands at 5 k-points): 94 s on 16 vCPUs (AMD EPYC).", "Our DFT code, r²SCAN single point with band energies (8 atoms, 96 k-points, bands at 4 k-points): 16 s on 4 vCPUs (Intel Xeon).", "Our DFT code, r²SCAN DFPT Γ-point phonons, permittivity and Born charges with their ground state (8 atoms, 100 k-points, 440-point k-mesh for the density and further k-points of its own for the field's response): 2.2 min on 16 vCPUs (AMD EPYC).", "pydefect, finite-size charge corrections, 5 runs: 2 to 3 s each on 4 vCPUs (AMD EPYC), summing to 14 s.", "Its runs, timed or not, include those on the perfect crystal, and any on an element, but not those behind its hull of competing phases."]}}